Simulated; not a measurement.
{"formula": "C", "crystal": "diamond", "space_group": "Fd-3m", "property": "how much a point defect lowers the lattice thermal conductivity", "of": {"defect": "S on C's site", "site": "8a (0.125, 0.125, 0.125)", "charge": 2, "unpaired_electrons": 0, "guest's_distance_from_that_site_in_r²SCAN_Å": 0.0, "masses_amu": {"S": 32.1, "C": 12.0}, "1e20_per_cm3_as_percent_of_the_atoms": 0.056}, "series": ["Defects on C's site in diamond, at a charge of +2, as scatterers of heat", "S on C's site in diamond, at each charge, as a scatterer of heat", "S on C's site in different crystals, at a charge of +2, as a scatterer of heat"], "method": {"programs": "VASP 6.6.1 for the forces, phono3py 4.13 for three-phonon scattering and the Boltzmann equation, FourPhonon 1.3 for four-phonon scattering, and our own scripts for the sum over the three lowest branches, isotope scattering (by Tamura's formula), relaxations, force constants and T-matrix", "steps": ["The defect's spin and starting structure were taken from a separate search of ours in VASP, among several structures. By that search's energies in r²SCAN, set against HSE06's band edges, this is its stable charge for Fermi levels from 0 to 2.55 eV above the valence-band top, in a gap of 5.3 eV.", "It was relaxed in r²SCAN in supercells of 64 and 216 sites, and from r²SCAN's structure in HSE06 and in PBEsol in 64, each at that method's own lattice constants, in a uniform background charge. Since one k-point can distort a defect in the small supercell, r²SCAN relaxed it there with 4 symmetric ones, and the force that one alone then leaves was taken out of the other two methods' relaxations. Its distances and stretching constants are given for the large supercell in r²SCAN, and for the small one in the other two.", "In each of those, force constants were calculated for the guest and its first neighbours, and for any far-moved or spin-bearing atoms and their neighbours, by moves of ±0.02 Å, with symmetry used for equivalent atoms. In r²SCAN's small supercell that was done for the nearest 17 atoms, out to about the second neighbours, and every method takes the outer ones' part from there. HSE06 and PBEsol take the change from the small supercell to the large one from r²SCAN. Further out, to about 7 Å, the change in the force constants comes from the defect's strain and the pure crystal's third-order constants.", "Each phonon's rate of scattering is the T-matrix's, which holds to all orders for one defect in an endless crystal (after Mingo and others, 2010). It's averaged over the defect's orientations, multiplied by the concentration, and added to the phonon's other rates. A rate that is given for a frequency is a weighted mean over the phonons within about 12% of it, each scaled to it as the fourth power (or within about 20% and as the square, for the pure crystal's). So near a sharp resonance it can be far from the rate at that very frequency. Mass and bonds interfere, so their separate parts don't add up to the whole. A resonance here is a frequency at which one scattering channel's phase shift rises through an odd multiple of π/2, where that channel scatters as strongly as it can. It may be sharp or very broad, and is counted only if the shift goes on by at least 0.1π before it falls back. The shifts are found with the crystal's spectrum smoothed over about 0.2% of its highest frequency, so a resonance that needs a sharper feature of that spectrum, such as a flat band's edge, isn't counted. In 200 tests on coarser grids of frequencies and wavevectors, 96% gave the same result within 3%. In the others the lowest resonance moved by up to 60%, or was found on only one grid.", "The pure crystal was relaxed in each method, at 0 K and with no thermal expansion. HSE06's was relaxed in r²SCAN with the hybrid's change in the forces and stress added, as found in a supercell of 64 atoms.", "Its harmonic force constants come from moving each atom by ±0.02 Å, in r²SCAN in a supercell of 216 atoms. HSE06's and PBEsol's are those, plus the method's own difference from r²SCAN in 64 atoms. Each supercell has one k-point, away from Γ, and a cutoff of 420 eV.", "Its third- and fourth-order constants were fitted to the forces in small, randomly shaken supercells, in r²SCAN and in PBEsol. HSE06 has no fit of its own. It takes r²SCAN's, with the third order multiplied by 1.06, the ratio of the two methods' cubic forces in one shaken supercell.", "The conductivity is the lattice's alone, with three-phonon, four-phonon and natural isotope scattering, and is a mean over directions unless one is named. Relaxation times were summed over a mesh of 29,791 wavevectors, except in the three lowest branches, which our own script summed over 6,000 distinct ones that crowd towards Γ. There the three- and four-phonon rates are interpolated, with the three-phonon ones near Γ calculated on meshes two and four times as fine. For longer waves than were calculated, both are taken to fall as the square of the frequency. What the full solution of the Boltzmann equation adds to the relaxation times' result was taken from a mesh of 9,261 wavevectors, and the tunnelling between branches was added."], "known_error": "This method missed our pass mark against measurements at 300 K. For 11 impurities that give few free carriers, r²SCAN's added thermal resistivity is typically off by a factor of 1.6, either way, where the mark was 1.5. The worst three are off by 2.5 to 3, and the conductivity itself typically by 22%. Of 21 pairs of their samples that differ clearly, 15 are in the right order. A twelfth impurity gave no result. It's much worse for dopants that give free carriers. For five in Si, 3C-SiC and GaN, the measured added resistivity is typically four times r²SCAN's, and can be far more, probably because the carriers' own scattering is left out. So these values aren't those of a crystal with that many free carriers. The change in the force constants is cut off beyond the nearest atoms, in every method alike. Against r²SCAN's own forces for a frozen sound wave, on ten dopants, that put the bonds' part of the scattering off by about 10% in the middle of the acoustic band, and by a typical factor of 1.5 (2.7 at worst) at the lowest frequencies tested, either way. Against published calculations of 12 defects, r²SCAN's added resistivity is within 40% for nine. For three shallow dopants it's about two to four times smaller than theirs, which we haven't explained."}, "results": {"r²SCAN": {"mean_conductivity_at_300_K_without_free_carriers_W_per_m_K": {"pure": 2250, "1e17 per cm³": 2240, "1e18 per cm³": 2170, "1e19 per cm³": 1730, "1e20 per cm³": 893, "1e21 per cm³": 369}, "defects_per_cm3_that_lower_it_by": {"a tenth": 3e+18, "half": 5.1e+19}, "with_1e20_defects_per_cm3": {"fall_at_300_K_percent": 60, "added_thermal_resistivity_at_300_K_m_K_per_kW": 0.68, "conductivity_at_300_K_with_part_of_the_scattering_W_per_m_K": {"the change of mass alone": 869, "the change of the bonds alone": 1530}, "other_conductivities_W_per_m_K": {"at 200 K": {"pure": 4770, "with_defects": 1850}, "at 400 K": {"pure": 1540, "with_defects": 682}, "at 600 K": {"pure": 964, "with_defects": 528}, "with boundaries that limit free paths to 20 nm, at 300 K": {"pure": 77.9, "with_defects": 66.0}, "with boundaries that limit free paths to 100 nm, at 300 K": {"pure": 314, "with_defects": 194}, "with boundaries that limit free paths to 1000 nm, at 300 K": {"pure": 1220, "with_defects": 470}}, "below_which_half_of_the_heat_is_carried_by_relaxation_times_at_300_K": {"frequency_THz": {"pure": 14}, "free_path_nm": {"pure": 500}}, "mean_scattering_rates_of_phonons_at_300_K_per_ns": {"4 THz": {"by_the_defects": 0.15, "by_their_mass_alone": 0.13, "by_their_bonds_alone": 0.025, "in_the_pure_crystal": 4.3}, "6 THz": {"by_the_defects": 0.84, "by_their_mass_alone": 0.8, "by_their_bonds_alone": 0.14, "in_the_pure_crystal": 8.7}, "8 THz": {"by_the_defects": 3.3, "by_their_mass_alone": 3.3, "by_their_bonds_alone": 0.48, "in_the_pure_crystal": 13}, "12 THz": {"by_the_defects": 55, "by_their_mass_alone": 47, "by_their_bonds_alone": 2.8, "in_the_pure_crystal": 19}, "16 THz": {"by_the_defects": 140, "by_their_mass_alone": 130, "by_their_bonds_alone": 16, "in_the_pure_crystal": 21}, "24 THz": {"by_the_defects": 72, "by_their_mass_alone": 64, "by_their_bonds_alone": 37, "in_the_pure_crystal": 40}}}, "lowest_resonance": {"frequency_THz": 15}, "the_guest's_neighbours": [{"to": "4 C", "distance_Å": 1.69, "stretching_constant_eV_per_Å2": 17.6}], "C's_neighbours_in_the_pure_crystal": [{"to": "4 C", "distance_Å": 1.54, "stretching_constant_eV_per_Å2": 13.8}], "principal_stiffnesses_against_moving_that_atom_alone_eV_per_Å2": {"S": [49.0, 49.0, 49.0], "C in the pure crystal": [46.2, 46.2, 46.2]}}, "HSE06": {"mean_conductivity_at_300_K_without_free_carriers_W_per_m_K": {"pure": 2510, "1e17 per cm³": 2500, "1e18 per cm³": 2410, "1e19 per cm³": 1920, "1e20 per cm³": 1000, "1e21 per cm³": 414}, "defects_per_cm3_that_lower_it_by": {"a tenth": 3e+18, "half": 5.2e+19}, "with_1e20_defects_per_cm3": {"fall_at_300_K_percent": 60, "added_thermal_resistivity_at_300_K_m_K_per_kW": 0.6, "conductivity_at_300_K_with_part_of_the_scattering_W_per_m_K": {"the change of mass alone": 984, "the change of the bonds alone": 1720}, "other_conductivities_W_per_m_K": {"at 200 K": {"pure": 5440, "with_defects": 2080}, "at 400 K": {"pure": 1700, "with_defects": 754}, "at 600 K": {"pure": 1060, "with_defects": 581}, "with boundaries that limit free paths to 20 nm, at 300 K": {"pure": 79.3, "with_defects": 67.4}, "with boundaries that limit free paths to 100 nm, at 300 K": {"pure": 323, "with_defects": 200}, "with boundaries that limit free paths to 1000 nm, at 300 K": {"pure": 1300, "with_defects": 493}}, "below_which_half_of_the_heat_is_carried_by_relaxation_times_at_300_K": {"frequency_THz": {"pure": 14}, "free_path_nm": {"pure": 580}}, "mean_scattering_rates_of_phonons_at_300_K_per_ns": {"4 THz": {"by_the_defects": 0.14, "by_their_mass_alone": 0.12, "by_their_bonds_alone": 0.025, "in_the_pure_crystal": 3.3}, "6 THz": {"by_the_defects": 0.81, "by_their_mass_alone": 0.75, "by_their_bonds_alone": 0.13, "in_the_pure_crystal": 6.9}, "8 THz": {"by_the_defects": 3.2, "by_their_mass_alone": 3.1, "by_their_bonds_alone": 0.47, "in_the_pure_crystal": 11}, "12 THz": {"by_the_defects": 53, "by_their_mass_alone": 42, "by_their_bonds_alone": 2.8, "in_the_pure_crystal": 17}, "16 THz": {"by_the_defects": 150, "by_their_mass_alone": 130, "by_their_bonds_alone": 16, "in_the_pure_crystal": 19}, "24 THz": {"by_the_defects": 74, "by_their_mass_alone": 63, "by_their_bonds_alone": 39, "in_the_pure_crystal": 38}}}, "lowest_resonance": {"frequency_THz": 15}, "the_guest's_neighbours": [{"to": "4 C", "distance_Å": 1.68, "stretching_constant_eV_per_Å2": 20.3}], "C's_neighbours_in_the_pure_crystal": [{"to": "4 C", "distance_Å": 1.53, "stretching_constant_eV_per_Å2": 15.6}], "principal_stiffnesses_against_moving_that_atom_alone_eV_per_Å2": {"S": [51.3, 51.3, 51.3], "C in the pure crystal": [48.9, 48.9, 48.9]}}, "PBEsol": {"mean_conductivity_at_300_K_without_free_carriers_W_per_m_K": {"pure": 2220, "1e17 per cm³": 2210, "1e18 per cm³": 2140, "1e19 per cm³": 1710, "1e20 per cm³": 891, "1e21 per cm³": 363}, "defects_per_cm3_that_lower_it_by": {"a tenth": 3.1e+18, "half": 5.3e+19}, "with_1e20_defects_per_cm3": {"fall_at_300_K_percent": 60, "added_thermal_resistivity_at_300_K_m_K_per_kW": 0.67, "conductivity_at_300_K_with_part_of_the_scattering_W_per_m_K": {"the change of mass alone": 883, "the change of the bonds alone": 1500}, "other_conductivities_W_per_m_K": {"at 200 K": {"pure": 4770, "with_defects": 1830}, "at 400 K": {"pure": 1510, "with_defects": 679}, "at 600 K": {"pure": 934, "with_defects": 521}, "with boundaries that limit free paths to 20 nm, at 300 K": {"pure": 79.5, "with_defects": 67.3}, "with boundaries that limit free paths to 100 nm, at 300 K": {"pure": 319, "with_defects": 197}, "with boundaries that limit free paths to 1000 nm, at 300 K": {"pure": 1210, "with_defects": 468}}, "below_which_half_of_the_heat_is_carried_by_relaxation_times_at_300_K": {"frequency_THz": {"pure": 14}, "free_path_nm": {"pure": 490}}, "mean_scattering_rates_of_phonons_at_300_K_per_ns": {"4 THz": {"by_the_defects": 0.16, "by_their_mass_alone": 0.14, "by_their_bonds_alone": 0.03, "in_the_pure_crystal": 4.1}, "6 THz": {"by_the_defects": 0.94, "by_their_mass_alone": 0.85, "by_their_bonds_alone": 0.17, "in_the_pure_crystal": 8.2}, "8 THz": {"by_the_defects": 3.9, "by_their_mass_alone": 3.6, "by_their_bonds_alone": 0.58, "in_the_pure_crystal": 13}, "12 THz": {"by_the_defects": 78, "by_their_mass_alone": 54, "by_their_bonds_alone": 3.5, "in_the_pure_crystal": 19}, "16 THz": {"by_the_defects": 130, "by_their_mass_alone": 120, "by_their_bonds_alone": 23, "in_the_pure_crystal": 22}, "24 THz": {"by_the_defects": 67, "by_their_mass_alone": 63, "by_their_bonds_alone": 35, "in_the_pure_crystal": 42}}}, "lowest_resonance": {"frequency_THz": 14}, "the_guest's_neighbours": [{"to": "4 C", "distance_Å": 1.69, "stretching_constant_eV_per_Å2": 18.7}], "C's_neighbours_in_the_pure_crystal": [{"to": "4 C", "distance_Å": 1.54, "stretching_constant_eV_per_Å2": 14.2}], "principal_stiffnesses_against_moving_that_atom_alone_eV_per_Å2": {"S": [47.1, 47.1, 47.1], "C in the pure crystal": [45.1, 45.1, 45.1]}}}, "agreement": "At 300 K, 1e20 of these defects per cm³ lower the mean conductivity by 60% in r²SCAN, 60% in HSE06 and 60% in PBEsol. So the methods agree closely on the added resistivity, whose largest value is 1.12 times the smallest. Beside that of the C that it replaces, the guest's mean stiffness is 6% higher in r²SCAN, 5% higher in HSE06 and 4% higher in PBEsol. In every method the change of mass alone scatters more than that of the bonds. The lowest resonance is at 15 THz in r²SCAN, 15 THz in HSE06 and 14 THz in PBEsol.", "structure": {"host": {"cell_in_Å": {"r²SCAN": {"a": 3.561}, "HSE06": {"a": 3.543}, "PBEsol": {"a": 3.555}}, "sites_in_r²SCAN": [["C", "8a", 0.125, 0.125, 0.125]], "origin_choice": 2, "starting_structure": "a measured one from the Crystallography Open Database"}, "the_guest's_place_in_r²SCAN_as_fractions_of_the_cell": [0.125, 0.125, 0.125], "nearby_atoms_in_r²SCAN_in_Å_from_the_guest_with_x_along_a_and_y_in_the_plane_of_a_and_b": [["S", 0.0, 0.0, 0.0], ["C", 0.98, -0.98, 0.98], ["C", 0.98, 0.98, -0.98], ["C", -0.98, 0.98, 0.98], ["C", -0.98, -0.98, -0.98], ["C", 0.01, 1.81, 1.81], ["C", 0.01, -1.81, -1.81], ["C", -1.81, -1.81, 0.01], ["C", -1.81, -0.01, 1.81], ["C", 1.81, 1.81, 0.01], ["C", 1.81, -0.01, -1.81], ["C", -0.01, 1.81, -1.81], ["C", -1.81, 0.01, -1.81], ["C", -1.81, 1.81, -0.01], ["C", -0.01, -1.81, 1.81], ["C", 1.81, -1.81, -0.01], ["C", 1.81, 0.01, 1.81]]}, "notes": {"on all the methods": ["These values are for this defect alone, spread at random, with no clusters or precipitates. The higher concentrations may be far more than the crystal can dissolve.", "A charged defect comes with free carriers or with other defects that balance its charge, and their own scattering is left out, as is any heat that carriers conduct. For a shallow dopant, the free carriers can scatter more than the dopant does.", "Spin–orbit coupling is left out.", "In r²SCAN, the added resistivity at 1e20 per cm³ changes by 0.66% without the finest mesh of wavevectors, by relaxation times, and by 0.15% if the second neighbours' own force constants come from the strain alone.", "In the small supercell, one k-point leaves a force of up to 0.13 eV/Å in r²SCAN on the structure that was relaxed with several. So the defect feels its periodic images strongly there, and the other methods' differences from r²SCAN are less sure.", "The pure crystal's own force constants and scattering rates were calculated once beforehand, in 65 core-hours, which the runs below leave out.", "VASP prints its BRMIX warning once in a charged cell's first, rough run, since that starts from neutral atoms' density. That one is harmless."]}, "run_times": ["r²SCAN relaxation in VASP (64 atoms): 141 s on 32 vCPUs (AMD EPYC).", "r²SCAN relaxation in VASP, 2 runs (64 to 216 atoms): 46 to 778 s each on 16 vCPUs (AMD EPYC, Intel Xeon).", "r²SCAN force constants in VASP, 2 runs (64 to 216 atoms): 221 to 1,171 s each on 16 vCPUs (AMD EPYC, Intel Xeon).", "the change in the force constants, and the supercell's stability, 4 runs: 2 to 4 s each on 4 vCPUs (AMD EPYC).", "the T-matrix, and the Boltzmann equation in phono3py, 3 runs: 315 to 403 s each on 16 vCPUs (AMD EPYC, Intel Xeon).", "the scattering's phase shifts, for any resonances, 3 runs: 77 to 112 s each on 16 vCPUs (AMD EPYC).", "HSE06 relaxation in VASP (64 atoms): 126 s on 16 vCPUs (AMD EPYC).", "HSE06 force constants in VASP (64 atoms): 276 s on 16 vCPUs (Intel Xeon).", "PBEsol relaxation in VASP (64 atoms): 22 s on 16 vCPUs (AMD EPYC).", "PBEsol force constants in VASP (64 atoms): 72 s on 16 vCPUs (AMD EPYC)."]}